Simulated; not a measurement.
{"formula": "La(SH)S", "space_group": "P2_1/m", "property": "spin–orbit splittings at the band edges", "method": {"name": "r²SCAN with spin–orbit coupling", "program": "dft", "known_error": "In our tests on 11 semiconductors with no atom heavier than tellurium, r²SCAN's split-off energies were typically 5% under the measured ones (in Carrier and Wei, arXiv:cond-mat/0403409), while its gaps are usually too narrow, and its spin splittings have had only one test against measurement (Sakano et al., arXiv:1205.3005)."}, "notes": ["The bands, and so the gap, were made self-consistent with spin–orbit coupling, with no atom moved.", "The crystal has an inversion, which with time reversal keeps every level twofold, so no band's spins are split.", "Coordinates of k are in the reciprocal axes of the conventional cell.", "The remaining notes are on the crystal's structure and ground state.", "The gap in r²SCAN is typically 20 to 30% too narrow, by our tests."], "structure": {"cell": {"a": 5.568, "b": 4.491, "c": 7.571, "beta": 108.72}, "sites": [["La", "2e", 0.1724, 0.25, 0.3165], ["H", "2e", 0.5123, 0.25, 0.9269], ["S", "2e", 0.7261, 0.25, 0.4329], ["S", "2e", 0.7584, 0.25, 0.9395]], "relaxed_in": "r²SCAN", "starting_structure": "a calculated one, made by putting other elements into a structure from the Materials Project or the Crystallography Open Database and relaxing it with the learned potential PET-OMat"}, "values": {"r²SCAN_gap_without_the_coupling_eV": 2.8, "r²SCAN_gap_with_the_coupling_eV": 2.8, "valence_top_at": "zone-boundary point k = (0, 0, 0.5)", "conduction_bottom_at": "Γ", "valence_spin_splitting_meV": 0, "valence_spin_splitting_coefficient_α_eV_Å": 0, "conduction_spin_splitting_meV": 0, "conduction_spin_splitting_coefficient_α_eV_Å": 0}, "ground_state": {"method": "r²SCAN", "program": "dft", "energy_above_hull_meV_per_atom": 6, "magnetic_order": "none"}, "notes_on_the_results": {"notes": ["Without the coupling, neither edge is a threefold level that lies clear of the other bands, so no split-off energy is given."]}, "run_times": {"this_property": ["r²SCAN+SOC single point with band energies (8 atoms, 60 k-points, with a search for the band edges over many further k-points): 6 s on 16 vCPUs (AMD EPYC)."]}}